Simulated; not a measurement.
{"formula": "Mg3Ir2Ga", "space_group": "Fd-3m", "property": "optical response and colour of a metal", "method": {"name": "r²SCAN", "program": "dft", "known_error": "In our tests on 21 metals, its reflectance near 633 nm missed the measured one by 4 percentage points in the median, but by 19 to 28 in copper, TiN and AuAl₂, and in an earlier test by 38 in VN."}, "notes": ["The spectrum is that of independent particles, without local fields or spin–orbit coupling. The free electrons' damping isn't calculated, but taken as 0.1 eV. The transitions between bands are smeared by 0.1 eV, and their lifetimes, which would smooth peaks and dips, are left out.", "A reflectance is a flat surface's at normal incidence, and the colour is that of its mirror reflection in daylight. They and ε are means over polarisations. The film is free-standing and has that mean ε, and the sunlight is AM1.5G. The sphere is far smaller than the wavelength, and a value for a range is a mean over photon energy. The dip is the lowest clear local minimum from 390 to 750 nm, and its place is only rough.", "The lowest plasmon is taken as the first energy at which ε₁ rises through zero with an ε₂ under 2, or under 5 if that zero is sharp. The strongest peak of energy loss can lie far higher. Over 8 eV ε₁ often grazes zero, so the plasmon can be many eV wide, and another zero could have counted. Its energy hasn't been tested against measurement."], "structure": {"origin_choice": 2, "cell": {"a": 11.727}, "sites": [["Mg", "48f", 0.4245, 0.125, 0.125], ["Ir", "32e", 0.2135, 0.2135, 0.2135], ["Ga", "16c", 0, 0, 0]], "relaxed_in": "r²SCAN", "starting_structure": "a guess, made by putting other elements into another crystal's structure, and relaxing or resizing it with learned potentials"}, "values": {"unscreened_plasma_energy_of_free_electrons_eV": 3.02, "lowest_plasmon_eV": 17.94, "interband_onset_eV": null, "reflectance_percent": {"450 nm": 52, "550 nm": 54, "633 nm": 56, "650 nm": 56}, "permittivity_at_633_nm": {"ε1": -0.99, "ε2": 22}, "dip_in_reflectance": {"wavelength_nm": 500, "reflectance_percent": 49}, "interband_ε2": {"0.5 eV": 49, "0.75 eV": 35, "1 eV": 30, "1.25 eV": 29, "1.5 eV": 29, "2 eV": 21, "3 eV": 15, "5 eV": 7.7}, "plasmonic_quality_−ε1/ε2_at_633_nm": 0.05, "colour_CIELAB": {"L*": 78, "a*": 3, "b*": 2, "C*": 4}, "sunlight_absorbed_by_an_opaque_piece_percent": 43, "daylight_through_a_10_nm_film_percent": 25, "absorption_of_a_small_sphere_in_water_um2_per_um3": {"400 to 700 nm": 15, "700 to 1350 nm": 4.8}, "mean_interband_ε2_from_800_to_2500_nm": 33}, "ground_state": {"method": "r²SCAN", "program": "dft", "energy_above_hull_meV_per_atom": 0, "magnetic_order": "none"}, "notes_on_the_results": {"notes": ["The mean ε₁ first rises through zero at 0.80 eV, but with an ε₂ of 35 that is too damped to count as a plasmon. The lowest zero that is sharp, or has little loss, is the plasmon at 17.94 eV.", "Up to 8 eV, the mean ε₂ of the transitions between bands has a local peak of 9.5 at 4.4 eV. It is already over 1 at 0.3 eV, the lowest energy that is looked at, so no onset is given. A clear window, in which it stays under 1 just above the plasmon, is looked for only where the plasmon lies under 5 eV.", "Between 0.5 and 5 eV, a small sphere of it in water absorbs with its most prominent peak at 3.88 eV, where its cross-section for each volume is 56 μm² per μm³ and ε is −2.1 + 7.1i. By 5 eV that cross-section has risen further, to 69. The sphere's plasmon needs ε₁ near −3.5 and a small ε₂."]}, "run_times": {"this_property": ["r²SCAN single point with independent-particle optics (24 atoms, 6×6×6 k-mesh, 315 bands, k·p interpolation between the k-points): 2.7 min on 4 vCPUs (Intel Xeon)."]}}